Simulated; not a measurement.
{"formula": "K3B6O10Cl", "space_group": "R3m", "property": "Pockels effect", "method": {"name": "r²SCAN perturbation theory for χ⁽²⁾, the Raman tensors, the Born charges and the vibrations at Γ, in a clamped cell at 0 K and at low optical frequency", "program": "The DFT code, with our own scripts for combining those by Veithen, Gonze and Ghosez's formula", "known_error": "In our tests on ten bulk crystals with gaps over 1.5 eV in r²SCAN, a main entry was typically 16% from the measured one and 0.6 to 1.3 times it, but three or four times off against films of AlN and GaN, and other entries were rougher."}, "notes": ["r is in Voigt's notation, with x along a and z along c. Symmetry gives the entries that aren't listed, and all change sign in the inverted crystal.", "Each largest value is over all polarisations of the light and directions of the field. The field's sense, which isn't given, is the one that makes r positive, and its parts' signs follow that.", "A field E changes the refractive index n by −n³rE/2.", "The remaining notes are on the crystal's structure and ground state.", "The gap in r²SCAN is typically 20 to 30% too narrow, by our tests."], "structure": {"cell": {"a": 10.073, "c": 8.86}, "sites": [["K", "9b", 0.1538, 0.8462, 0], ["B", "9b", 0.1506, 0.8494, 0.5538], ["B", "9b", 0.246, 0.754, 0.3354], ["O", "3a", 0, 0, 0.6601], ["O", "9b", 0.2228, 0.7772, 0.4925], ["O", "18c", 0.0994, 0.4319, 0.257], ["Cl", "3a", 0, 0, 0.2098]], "relaxed_in": "r²SCAN", "starting_structure": "a measured one from the Crystallography Open Database"}, "values": {"largest_r_pm_per_V": 1.07, "largest_n3r_pm_per_V": 4.11, "largest_n3r_over_the_permittivity_along_the_field_pm_per_V": 0.74, "of_the_largest_r": {"light_polarised": "at θ = 79° from z and φ = 30° from x", "field": "at θ = 71° from z and φ = 30° from x", "electrons_part_pm_per_V": 0.66, "ions_part_pm_per_V": 0.41, "clamped_permittivity_along_the_field": 5.56, "vibrations_that_give_most": [{"frequency_cm-1": 116, "part_pm_per_V": 0.26, "kinetic_energy": "66% on O and 25% on K"}, {"frequency_cm-1": 105, "part_pm_per_V": -0.18, "kinetic_energy": "57% on Cl and 38% on K"}]}, "r_pm_per_V": {"r22": -0.96, "r13": 0.36, "r51": 0.22, "r33": 0.07}, "electrons_parts_pm_per_V": {"r22": -0.7, "r13": 0.04, "r51": 0.04, "r33": -0.31}, "ions_parts_pm_per_V": {"r22": -0.27, "r13": 0.32, "r51": 0.17, "r33": 0.38}, "refractive_indices_for_light_polarised": {"across c": 1.568, "along c": 1.521}}, "ground_state": {"method": "r²SCAN", "program": "dft", "energy_above_hull_meV_per_atom": 0, "magnetic_order": "none"}, "notes_on_the_results": {"notes": ["The electrons' response keeps r²SCAN's own gap, which is about 6.1 eV on its k-mesh, though a mesh can miss the band edges. The cell is clamped, as above its acoustic resonances, so the part that a piezoelectric strain adds is left out.", "The product n³r is largest for about the same light and field as r.", "The ratio of n³r to the clamped permittivity along the field is largest for about the same light and field as r."]}, "run_times": {"this_property": ["r²SCAN DFPT Raman tensors and χ⁽²⁾ with their ground state (20 atoms, 3×3×3 k-mesh, further k-points of its own for the field's response): 22 s on 16 vCPUs (AMD EPYC).", "r²SCAN DFPT Γ-point phonons, permittivity and Born charges with their ground state (20 atoms, 54 k-points, further k-points of its own for the field's response): 49 s on 16 vCPUs (AMD EPYC).", "Together these used 19 vCPU-minutes."]}}